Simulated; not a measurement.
{"formula": "Ti2AlC", "space_group": "P6_3/mmc", "property": "surface energy and work function", "of": {"face": "(1 0 -1 1)", "termination": "half a plane of C, with Al at 0.22 Å beneath it as cut"}, "method": {"name": "r²SCAN on a slab", "program": "dft", "known_error": "In our r²SCAN tests, work functions were 0.2 eV too low on average and up to 0.7 (37 faces of 16 crystals), and five elements' mean surface energies within 21% of measurement; compounds' are untested."}, "notes": ["The surface stress is rough: in our test on one face of a metal, it went from 0.8 to 1.9 N/m with the mesh and the thickness.", "The cut leaves half of one plane on each side, and a face that ends in a whole plane can have very different values.", "The cut breaks 25.8 Ti–Ti (2.89 to 3.06 Å), 11.7 Ti–C (2.10 Å), 9.4 Al–Al (3.06 Å) and 9.4 Ti–Al (2.89 Å) bonds per nm², for the two new faces together.", "The slab is bare and stoichiometric. A learned potential (PET-OMat) chose its cut and starting positions, from which r²SCAN relaxed it. A reconstruction may have been missed, and no other thickness was tried."], "structure": {"cell": {"a": 3.055, "c": 13.717}, "sites": [["Ti", "4f", "1/3", "2/3", 0.5834], ["Al", "2c", "1/3", "2/3", 0.25], ["C", "2a", 0, 0, 0]], "relaxed_in": "r²SCAN", "starting_structure": "a calculated one from the Materials Project", "slab": {"atoms": 64, "thickness_A": 10.4, "surface_cell": {"a": 6.11, "b": 14.05, "gamma": 83.8}}}, "values": {"surface_energy_J_per_m2": 2.35, "work_function_eV": 4.29, "tensile_surface_stress_averaged_over_directions_N_per_m": 0.8, "outer_atoms_move_out_from_slab_middle_A": {"C": -0.26}}, "ground_state": {"method": "r²SCAN", "program": "dft", "energy_above_hull_meV_per_atom": 0, "magnetic_order": "none"}, "notes_on_the_results": {"notes": ["Another cut of this face gives 2.44 J/m², as the mean of its two sides."]}, "run_times": {"this_property": ["The learned potential PET-OMat, first guess at the structure, which DFT may not use (8 atoms): 10 s on 4 vCPUs (AMD EPYC).", "The learned potential PET-OMat, screening and relaxations of candidate slabs, 3 runs (at most 112 atoms): from 58 s (1 face) to 4.4 min (13 faces) on 16 vCPUs, summing to 6.7 min.", "r²SCAN relaxation in a fixed cell (8 atoms, 144 k-points, cell with vacuum, 4 steps): 31 s on 4 vCPUs (AMD EPYC).", "r²SCAN relaxation in a fixed cell, 3 runs (cell with vacuum): from 1.8 min (32 atoms, 36 k-points, 5 steps) to 7.7 min (64 atoms, 18 k-points, 6 steps) on 16 vCPUs (AMD EPYC), summing to 14 min.", "r²SCAN single point, 4 runs (8 atoms): from 10 s (324 k-points, cell with vacuum) to 2.4 min (1,800 k-points) on 4 vCPUs, summing to 4.5 min.", "r²SCAN single point, 4 runs: from 29 s (32 atoms, 72 k-points, cell with vacuum) to 2.9 min (64 atoms, 36 k-points, cell with vacuum) on 16 vCPUs (AMD EPYC), summing to 5.1 min.", "Together these used 7.1 vCPU-hours.", "These runs were for 4 cuts of its faces together."]}}